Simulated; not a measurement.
{"formula": "Hf4NiAuP2", "space_group": "Pm", "property": "optical response and colour of a metal", "method": {"name": "r²SCAN", "program": "dft", "known_error": "In our tests on 21 metals, its reflectance near 633 nm missed the measured one by 4 percentage points in the median, but by 19 to 28 in copper, TiN and AuAl₂, and in an earlier test by 38 in VN."}, "notes": ["The spectrum is that of independent particles, without local fields or spin–orbit coupling. The free electrons' damping isn't calculated, but taken as 0.1 eV. The transitions between bands are smeared by 0.1 eV, and their lifetimes, which would smooth peaks and dips, are left out.", "A reflectance is a flat surface's at normal incidence, and the colour is that of its mirror reflection in daylight. They and ε are means over polarisations. The film is free-standing and has that mean ε, and the sunlight is AM1.5G. The sphere is far smaller than the wavelength, and a value for a range is a mean over photon energy.", "The lowest plasmon is taken as the first energy at which ε₁ rises through zero with an ε₂ under 2, or under 5 if that zero is sharp. The strongest peak of energy loss can lie far higher. Over 8 eV ε₁ often grazes zero, so the plasmon can be many eV wide, and another zero could have counted. Its energy hasn't been tested against measurement."], "structure": {"cell": {"a": 5.279, "b": 3.617, "c": 7.666, "beta": 109.83}, "sites": [["Hf", "1a", 0, 0, 0], ["Hf", "1a", 0.4864, 0, 0.455], ["Hf", "1b", 0.0526, 0.5, 0.6137], ["Hf", "1b", 0.5538, 0.5, 0.1322], ["Ni", "1a", 0.9224, 0, 0.3451], ["Au", "1b", 0.6408, 0.5, 0.7567], ["P", "1a", 0.3779, 0, 0.8569], ["P", "1b", 0.129, 0.5, 0.2649]], "relaxed_in": "r²SCAN", "starting_structure": "a calculated one from the Open Quantum Materials Database"}, "values": {"unscreened_plasma_energy_of_free_electrons_eV": 2.99, "least_unscreened_plasma_energy_over_polarisations_eV": 1.82, "polarisation_of_plasmon_and_onset": "in the direction in which the crystal conducts best", "lowest_plasmon_eV": 18.49, "interband_onset_eV": null, "reflectance_percent": {"450 nm": 42, "550 nm": 41, "633 nm": 44, "650 nm": 44}, "permittivity_at_633_nm": {"ε1": 4.9, "ε2": 14}, "interband_ε2": {"0.5 eV": 53, "0.75 eV": 38, "1 eV": 34, "1.25 eV": 24, "1.5 eV": 16, "2 eV": 14, "3 eV": 14, "5 eV": 11}, "colour_CIELAB": {"L*": 71, "a*": 3, "b*": 0, "C*": 3}, "sunlight_absorbed_by_an_opaque_piece_percent": 50, "daylight_through_a_10_nm_film_percent": 33, "width_of_hyperbolic_range_eV": 0.0, "absorption_of_a_small_sphere_in_water_um2_per_um3": {"400 to 700 nm": 13, "700 to 1350 nm": 6.8}, "mean_interband_ε2_from_800_to_2500_nm": 31}, "ground_state": {"method": "r²SCAN", "program": "dft", "energy_above_hull_meV_per_atom": 87, "magnetic_order": "none"}, "notes_on_the_results": {"notes": ["The free electrons' plasma energy is 2.99 eV (4.4 along b, 2.1 at 5° from a and 1.8 nearly perpendicular to the ab plane). The plasmon is given for light polarised in the direction in which the crystal conducts best. That polarisation's ε₁ first rises through zero at 1.68 eV, but with an ε₂ of 14 that is too damped to count as a plasmon. The lowest zero that is sharp, or has little loss, is the plasmon at 18.49 eV.", "For light polarised in the direction in which the crystal conducts best, the ε₂ of the transitions between bands is already over 1 at 0.3 eV, the lowest energy that is looked at, so no onset is given. A clear window, in which it stays under 1 just above the plasmon, is looked for only where the plasmon lies under 5 eV.", "At 633 nm, depending on the polarisation, the reflectance runs from 43 to 46%, a contrast of 3 points.", "The absorption of a small sphere of it in water has no strong, clear peak between 0.5 and 5 eV, but rises to 43 μm² per μm³ by 5 eV. The sphere's plasmon needs ε₁ near −3.5 and a small ε₂.", "From 5.49 eV to 6.94 eV, ε₁ is negative for one polarisation and positive for another, and that is the widest of several such stretches. But to count as hyperbolic it has to be larger in size than ε₂ in both, and no such range is 0.05 eV wide. Within that stretch it comes nearest at 6.34 eV, where ε is −1.4 + 9.6i along b and 1.4 + 9.8i perpendicular to the bc plane."]}, "run_times": {"this_property": ["r²SCAN single point with independent-particle optics (8 atoms, 420 k-points, 210-point k-mesh for the optics, 145 bands, k·p interpolation between the k-points): 4.1 min on 4 vCPUs (Intel Xeon)."]}}